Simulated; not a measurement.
{"formula": "Ba3Ga2SnSi", "space_group": "Imm2", "property": "Mössbauer parameters", "of": {"nucleus": "119Sn"}, "method": {"name": "r²SCAN", "program": "dft", "known_error": "In our tests its isomer shifts missed 27 measured ones by 0.12 mm/s on average, and its splittings were typically a quarter off, and too large for tin(II)."}, "notes": ["The parameters are for atoms at rest. Velocities are for the γ ray of 23.87 keV. The splitting has the sign of eQVzz, for the excited level's tabulated quadrupole moment Q of −132 mb (Stone, IAEA, INDC(NDS)-0833, 2021).", "The isomer shift is against CaSnO₃ or SnO₂, from the density at the nucleus by a straight line that is fitted to the measured shifts of 27 sites. How well it ranks similar crystals hasn't been tested.", "Spin–orbit coupling is left out, which can move the gradients at and beside Sn. In our tests it moved some heavy elements' by next to nothing, and Bi's in Bi₂Se₃ by over half."], "structure": {"cell": {"a": 4.429, "b": 5.159, "c": 20.131}, "sites": [["Ba", "2a", 0, 0, 0], ["Ba", "2a", 0, 0, 0.3642], ["Ba", "2b", 0, 0.5, 0.6756], ["Ga", "2b", 0, 0.5, 0.1134], ["Ga", "2b", 0, 0.5, 0.2354], ["Sn", "2a", 0, 0, 0.8126], ["Si", "2a", 0, 0, 0.5467]], "relaxed_in": "r²SCAN", "starting_structure": "a calculated one from the Open Quantum Materials Database"}, "values": {"sites": {"Sn": {"isomer_shift_mm_per_s": 1.9, "quadrupole_splitting_mm_per_s": 0.76, "Vzz_1e21_V_per_m2": -8.31, "asymmetry": 0.8, "Vzz_axis": "along b"}}}, "ground_state": {"method": "r²SCAN", "program": "dft", "energy_above_hull_meV_per_atom": 23, "magnetic_order": "none"}, "notes_on_the_results": {"notes": ["By Löwdin's projections, Sn's valence shell holds 1.29 s and 2.99 p electrons, of which the p orbital along the axis of Vzz holds 1.09 electrons, and the two across it 0.95 each on average. These counts move charge from anions to cations, so they compare only between sites with like neighbours, and to about 0.03 electron. In our tests an imbalance of under 0.2 electron followed the gradient poorly. In a few test crystals an s electron was worth about +3.6 mm/s of shift, and a p electron −0.4."]}, "run_times": {"this_property": ["r²SCAN single point with electric field gradients, 2 runs (7 atoms): 17 s (784 k-points) and 32 s (1,728 k-points) on 16 vCPUs (AMD EPYC).", "r²SCAN single point (7 atoms, 384 k-points): 45 s on 4 vCPUs (AMD EPYC).", "Together these used 16 vCPU-minutes."]}}